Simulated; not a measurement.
{"formula": "RbLi4Ag3F12", "space_group": "Im-3", "property": "band gap", "method": {"name": "HSE06, without phonons or spin–orbit coupling", "program": "The DFT code, with its own PAW data", "known_error": "We have no test on such magnets, and in our tests on 44 magnetic insulators of 3d metals HSE06 missed the measured gap by 0.7 eV on average."}, "notes": ["The remaining notes are on the crystal's structure and ground state.", "Without a U, r²SCAN can turn an insulating oxide or halide with moments into a metal.", "r²SCAN can give a metal moments that are too large, or that the real one lacks, and can choose the wrong order."], "caution": "The crystal's structure or ground state is in some doubt; see the notes after the results.", "values": {"band_gap_eV": 0.12, "gap_type": null, "least_direct_gap_eV": null, "sizes_of_the_largest_moments_within_atomic_spheres_μB": {"Ag": 0.47}}, "structure": {"cell": {"a": 7.724}, "sites": [["Rb", "2a", 0, 0, 0], ["Li", "8c", 0.25, 0.25, 0.25], ["Ag", "6b", 0, 0.5, 0.5], ["F", "24g", 0, 0.1872, 0.3125]], "relaxed_in": "r²SCAN", "starting_structure": "a calculated one from the Alexandria database"}, "ground_state": {"method": "r²SCAN", "program": "dft", "energy_above_hull_meV_per_atom": 11, "band_gap_eV": 0.0, "magnetic_order": "ferromagnetic", "kind_of_order_is_decided_in_this_method": false}, "notes_on_the_results": {"notes": ["By itself the majority spin has a gap of 0.12 eV, and the minority spin one of 3.31.", "The band edges were sought over the whole zone, but the least direct gap wasn't.", "HSE06's state is the lowest that the DFT code found in a search among other orbitals, spin states and valences, in the ground state's cell and magnetic order.", "It lies 2.1 meV per atom below the state that HSE06 reaches without a search, which has no gap.", "Its electrons have less symmetry than the structure, which wasn't relaxed in that state.", "A distortion would probably widen the gap.", "The search can miss a lower state, and doesn't try orders of the charges or orbitals that need a larger cell.", "The gap is from a k-mesh of 64 points, and changes by under 1% on one of 216.", "The remaining notes are on the crystal's structure and ground state.", "The magnetic order is undecided, since the lowest states are too close to rank with confidence.", "The ground state's Fermi level lies less than 0.1 eV above a gap of about 0.9 eV, with 2 electrons between them for every 20 atoms, and less than 0.1 eV below a gap of about 0.9 eV, with 1 hole between them for every 20 atoms."]}, "run_times": {"this_property": ["HSE06 single point (20 atoms, 4×4×4 k-mesh, spin-polarised): 68 s on 16 vCPUs (Intel Xeon).", "HSE06 search for a lower state of the electrons (20 atoms, 4×4×4 k-mesh, spin-polarised): 35 min on 16 vCPUs (Intel Xeon).", "HSE06 single point with a search for the band edges (20 atoms, 4×4×4 k-mesh, spin-polarised): 3.2 min on 16 vCPUs (Intel Xeon).", "HSE06 single point with a search for the band edges, on a denser k-mesh (20 atoms, 6×6×6 k-mesh, spin-polarised): 9.3 min on 16 vCPUs (Intel Xeon).", "Together these used 13 vCPU-hours."]}}